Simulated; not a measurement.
{"formula": "Rb2NaInSb2", "space_group": "Ibam", "property": "orbital make-up of the electronic states", "method": {"name": "r²SCAN+rVV10, with Löwdin's projections of the states", "program": "our DFT code", "known_error": "In our tests on 61 crystals, our DFT code and VASP agreed within 0.05 eV on a centre and 1 point on a share nine times in ten, but another choice of orbitals often changes a share by 10 to 60% of itself, and typically moves a centre by 0.1 eV, or by 0.3 for an early metal's d and 0.7 for a metal's p."}, "notes": ["Our DFT code projects the states on free atoms' orbitals, made orthogonal by Löwdin's method, and our own script averages over energy, so counts and shares are approximate.", "A shell's centre is the mean energy of the middle 80% of its filled states, over all its element's atoms, and its marks are the means around their 10% and 90% points. Its count includes its share of the bonds, so a formally empty shell has one too.", "Energies are from the valence-band top, and states are counted down to −17 eV. A shell may have gaps between its marks, so its centre is a mean and needn't be a level. Weight in a distant band can pull a mark far out, and the centre too.", "The shares of the highest filled and the lowest empty state are means over any states that are degenerate with them. Those within 0.3 eV can differ, since a flatter band nearby can outweigh that state.", "The rest of the states lies in shells that aren't named, such as most elements' outer s, or in no orbital, as between the atoms. Most metals' empty p shells aren't projected on, so their neighbours' counts and shares take in part of that weight.", "These states are calculated without spin–orbit coupling, which would split In 5p, Rb 4p and Sb 5p.", "The remaining notes are on the crystal's structure and ground state.", "Without spin–orbit coupling, a narrow gap in r²SCAN+rVV10 of a compound of Sb, Te, Hg or Tl can be too wide as well as too narrow.", "With spin–orbit coupling a gap in r²SCAN+rVV10 is usually too narrow, so it needn't be nearer the real one than the gap without."], "structure": {"cell": {"a": 7.223, "b": 16.509, "c": 7.247}, "sites": [["Rb", "8j", 0.2365, 0.171, 0], ["Na", "4a", 0, 0, 0.25], ["In", "4b", 0.5, 0, 0.25], ["Sb", "8j", 0.2201, 0.4003, 0]], "relaxed_in": "r²SCAN+rVV10", "starting_structure": "a calculated one, made by putting other elements into a structure from the Materials Project or the Crystallography Open Database and relaxing it with the learned potential PET-OMat"}, "values": {"filled_shells": {"Rb 4p": {"electrons_per_atom": 6.0, "centre_eV": -12.02, "lower_mark_eV": -12.1, "upper_mark_eV": -11.9}, "In 5s": {"electrons_per_atom": 1.1, "centre_eV": -5.44, "lower_mark_eV": -9.3, "upper_mark_eV": -4.2}, "In 5p": {"electrons_per_atom": 1.9, "centre_eV": null, "lower_mark_eV": null, "upper_mark_eV": -1.1}, "Sb 5s": {"electrons_per_atom": 1.6, "centre_eV": -8.27, "lower_mark_eV": -9.3, "upper_mark_eV": -5.2}, "Sb 5p": {"electrons_per_atom": 4.2, "centre_eV": -1.27, "lower_mark_eV": -3.6, "upper_mark_eV": -0.3}}, "shares_within_0.3_eV_of_the_valence_band_top_percent": {"Sb 5p": 94, "In 5p": 1, "the rest": 5}, "shares_within_0.3_eV_of_the_conduction_band_bottom_percent": {"Sb 5p": 35, "In 5s": 32, "In 5p": 3, "Sb 5s": 2, "the rest": 28}, "shares_of_the_highest_filled_state_percent": {"Sb 5p": 96, "the rest": 3}, "shares_of_the_lowest_empty_state_percent": {"Sb 5p": 36, "In 5s": 31, "In 5p": 2, "Sb 5s": 1, "the rest": 29}}, "ground_state": {"method": "r²SCAN+rVV10", "program": "our DFT code", "energy_above_hull_meV_per_atom": 0, "magnetic_order": "none"}, "notes_on_the_results": {"notes": ["Part of In 5p lies far down, among the s bands, which pull its lower mark down to −8.7 eV, and can pull its centre too, which comes out at −3.52 eV, so neither is given as a value.", "The highest energy at which Rb 4p holds most of the states is −11.91 eV, and the next band begins 2.30 eV above that."]}, "run_times": {"this_property": ["Our DFT code, r²SCAN+rVV10 single point with density of states (12 atoms, 4×4×4 k-mesh, 9×9×9 k-mesh for the density of states): 74 s on 16 vCPUs (Intel Xeon)."]}}